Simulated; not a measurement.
{"formula": "AgInTe0.75S1.25", "space_group": "I-42d", "property": "random alloy", "of": {"alloy": "AgIn(Te1-xSx)2", "x": 0.625}, "method": {"name": "r²SCAN+rVV10 on a special quasirandom cell of 80 atoms, at 0 K and without the entropy of mixing; the gap is HSE06's without spin–orbit coupling, self-consistent on one k-point, plus what a dense mesh adds in the end members, and with degenerate band edges averaged", "program": "The DFT code, and icet 4.0 for the arrangement", "known_error": "In our tests on 14 alloys of tetrahedral semiconductors, the gap (with spin–orbit coupling, where that was calculated) was on average 0.2 eV narrower than the measured one (mostly at low temperature); outside the nitrides the bowing was on average 0.1 eV off, and usually too small; and six alloys' interaction parameters lay on average 0.03 eV from those fitted to phase diagrams, usually above."}, "notes": ["The distances are means over each shared site's 4 nearest atoms.", "The formation energy is relative to fcc Ag, fcc In, orthorhombic S₈ and trigonal Te."], "values": {"band_gap_eV": 1.13, "band_gap_with_spin_orbit_eV": 1.06, "gap_type": "direct", "valence_top_at": "Γ", "conduction_bottom_at": "Γ", "bowing_at_this_x_eV": 0.68, "end_members_gaps_in_this_structure_eV": {"AgInTe2": 0.99, "AgInS2": 1.48}, "mixing_energy_meV_per_atom": 21.2, "interaction_parameter_eV_per_shared_site": 0.181, "formation_energy_eV_per_atom": -0.447, "density_g_per_cm3": 5.46, "volume_Å3_per_atom": 27.27, "volume_above_vegards_law_percent": -0.7, "mean_nearest_neighbour_distances_Å": {"Ag–Te": 2.79, "Ag–S": 2.55, "In–Te": 2.77, "In–S": 2.5}}, "structure": {"cell": {"a": 6.084, "c": 11.787}, "sites": [["Ag", "4a", 0, 0, 0], ["In", "4b", 0, 0, 0.5], [{"Te": 0.375, "S": 0.625}, "8d", 0.2537, 0.25, 0.125]], "relaxed_in": "r²SCAN+rVV10", "starting_structure": "one between the relaxed AgInTe2 and AgInS2, both begun in the structure of AgInTe2, which is a measured one from the Crystallography Open Database"}, "ground_state": {"method": "r²SCAN+rVV10", "program": "dft", "energy_above_hull_meV_per_atom": 43}, "notes_on_the_results": {"notes": ["The gap with spin–orbit coupling is HSE06's, less the 0.07 eV that the coupling takes from r²SCAN+rVV10's gap in this cell.", "Among measured and predicted phases the hull is of AgIn5S8 (F-43m), Ag2Te (P2_1/c) and AgInTe2 (I-42d), and lies 22 meV per atom below the end members in this structure, from which the mixing energy is taken.", "The structure is the supercell's average, in AgInTe2's symmetry, and the atoms lie up to 0.60 Å from its sites. A learned potential took the relaxation's first steps, and DFT finished it."]}, "run_times": {"this_property": ["r²SCAN+rVV10 single point, 4 runs (8 atoms): from 6 s (32 k-points, spin-polarised) to 13 s (128 k-points) on 4 vCPUs, summing to 37 s.", "r²SCAN+rVV10 relaxation (8 atoms, 75 k-points, 4 steps): 10 s on 4 vCPUs (AMD EPYC 9R45).", "r²SCAN+rVV10 single point with band energies, 2 runs (8 atoms, 5×5×5 k-mesh): 11 s (bands at 3 k-points) and 65 s (bands at 61 k-points) on 4 vCPUs.", "r²SCAN+rVV10+SOC single point with band energies, 2 runs (8 atoms, 75 k-points): 10 s (bands at 9 k-points) and 49 s (with a search for the band edges over many further k-points) on 16 vCPUs.", "The learned potential PET-MAD, first guess at the structure, which DFT may not use (8 atoms): 15 s on 4 vCPUs (AMD EPYC).", "r²SCAN+rVV10 single point, 5 runs (8 atoms): from 9 s (200 k-points) to 16 s (80 k-points) on 4 vCPUs (AMD EPYC), summing to 62 s.", "r²SCAN+rVV10 relaxation (8 atoms, 5×5×5 k-mesh, 5 steps): 13 s on 4 vCPUs (AMD EPYC).", "r²SCAN+rVV10 relaxation (80 atoms, 2×2×2 k-mesh, 5 steps): 1.7 min on 16 vCPUs (AMD EPYC).", "r²SCAN+rVV10 single point with band energies, 4 runs (8 atoms): from 7 s (10 k-points, bands at 1 k-point) to 18 s (147 k-points, bands at 70 k-points) on 4 vCPUs (AMD EPYC), summing to 41 s.", "r²SCAN+rVV10 single point with band energies (80 atoms, 1 k-point, bands at 1 k-point): 18 s on 16 vCPUs (AMD EPYC).", "The learned potential PET-MAD, relaxations of the shaken end members, with the choice of their supercell (80 atoms): 52 s on 4 vCPUs (AMD EPYC).", "HSE06 single point with band energies, 4 runs (8 atoms, bands at 1 k-point): from 12 s to 19 s (both of those: 75 k-points) on 16 vCPUs (AMD EPYC), summing to 59 s.", "icet and the learned potential PET-MAD, search for a special quasirandom structure, and its relaxation to start DFT from (80 atoms): 55 s on 4 vCPUs (AMD EPYC).", "r²SCAN+rVV10+SOC single point with band energies, 2 runs (8 atoms, 10 k-points, bands at 1 k-point): 11 to 20 s each on 4 vCPUs (AMD EPYC).", "r²SCAN+rVV10+SOC single point with band energies (80 atoms, 1 k-point, bands at 1 k-point): 88 s on 16 vCPUs (AMD EPYC).", "HSE06 single point with unfolded bands (80 atoms, 1 k-point, bands at 1 k-point): 13 min on 32 vCPUs (AMD EPYC).", "Together these used 8.9 vCPU-hours.", "Of these, the runs added for a random alloy's supercell (methods run: r²SCAN+rVV10, a learned potential, HSE06, r²SCAN+rVV10+SOC) used 8.7 vCPU-hours.", "A calculation may also rest on runs that weren't added for it.", "Its runs, timed or not, include those on its pure end members."]}}